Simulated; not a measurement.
{"formula": "Co3O2F4", "space_group": "P2_1/c", "property": "electric field gradients and quadrupole couplings", "method": {"name": "r²SCAN+U (U = 2.3 eV on Co)", "program": "dft", "known_error": "In our tests on 74 crystals, none a known magnet or with a U, 83 quadrupole couplings lay typically 10% from the measured ones, but small ones can be far off, and in four salts with nearly degenerate d orbitals Fe's Mössbauer splittings were mostly 1.6 to 3 times too large."}, "notes": ["The gradients are for atoms at rest. Vzz is the tensor's principal value of largest size. A coupling is the size of eQVzz/h, for the isotope's tabulated quadrupole moment Q (Stone, IAEA, INDC(NDS)-0833, 2021). A site's number counts its element's sites in the structure's order.", "The gradients are those of the magnetic state, whose order, uneven filling of the orbitals or slight distortion can give a site a gradient or an asymmetry that the structure's symmetry forbids. Where it makes a site's atoms differ, the largest is given. An NQR line leaves out the hyperfine field of that order, which would split it.", "The remaining notes are on the crystal's structure and ground state.", "In our tests on five chlorides and bromides, the gap in r²SCAN with a U was up to 1.5 eV too narrow. We have tested no fluoride, whose gap may be several eV too narrow.", "r²SCAN+U can choose the wrong magnetic order, or give one to a crystal that really has none."], "caution": "Some of these results are doubtful; see the notes after them.", "structure": {"cell": {"a": 4.547, "b": 4.616, "c": 10.301, "beta": 115.88}, "sites": [["Co", "2a", 0, 0, 0], ["Co", "4e", 0.2872, 0.0374, 0.3265], ["O", "4e", 0.033, 0.1831, 0.8336], ["F", "4e", 0.3029, 0.6865, -0.0004], ["F", "4e", 0.3832, 0.2262, 0.1692]], "relaxed_in": "r²SCAN+U (U = 2.3 eV on Co)", "starting_structure": "a calculated one from the Materials Project"}, "values": {"sites": {"Co1": {"Vzz_1e21_V_per_m2": -10.5, "asymmetry": 0.59, "Vzz_axis": "at 53° to its shortest bond (to O)", "isotope": "59Co", "quadrupole_coupling_size_MHz": 106, "highest_NQR_line_MHz": 21.9}, "Co2": {"Vzz_1e21_V_per_m2": 10.3, "asymmetry": 0.55, "Vzz_axis": "towards a neighbouring O", "isotope": "59Co", "quadrupole_coupling_size_MHz": 105, "highest_NQR_line_MHz": 21.7}, "O": {"Vzz_1e21_V_per_m2": -4.95, "asymmetry": 0.42, "isotope": "17O", "quadrupole_coupling_size_MHz": 3.06, "highest_NQR_line_MHz": 0.89}, "F1": {"Vzz_1e21_V_per_m2": -8.13, "asymmetry": 0.18}, "F2": {"Vzz_1e21_V_per_m2": -8.3, "asymmetry": 0.8}}}, "ground_state": {"method": "r²SCAN+U", "program": "dft", "energy_above_hull_meV_per_atom": 76, "magnetic_order": "antiferromagnetic", "kind_of_order_is_decided_in_this_method": false}, "notes_on_the_results": {"notes": ["By Löwdin's projections, Co1's d orbitals hold 7.18 electrons, and dxy + dx²−y² − (dxz + dyz)/2 − dz² is −0.42, with z along the axis of Vzz; Co2's d orbitals hold 6.90 electrons, and dxy + dx²−y² − (dxz + dyz)/2 − dz² is +0.58, with z along the axis of Vzz. These counts move charge from anions to cations, so they compare only between sites with like neighbours, and to about 0.03 electron. A positive imbalance makes Vzz more positive, but uneven p orbitals, which aren't counted, often outweigh it.", "Where the asymmetry is near 1, Vzz's sign and axis say little.", "The remaining notes are on the crystal's structure and ground state.", "The electrons with a U may settle in several states, and this is the lowest that a search found in this cell."]}, "run_times": {"this_property": ["r²SCAN+U single point with electric field gradients (18 atoms, 196 k-points, spin-polarised): 58 s on 16 vCPUs (AMD EPYC).", "r²SCAN+U single point (18 atoms, 196 k-points, spin-polarised): 83 s on 16 vCPUs (AMD EPYC).", "Together these used 38 vCPU-minutes."]}}